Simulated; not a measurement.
{"formula": "NpMn2Ge2", "space_group": "I4/mmm", "property": "plasma frequency and Fermi velocity", "method": {"name": "r²SCAN", "program": "The DFT code and BoltzTraP2 26.3.1", "known_error": "In our tests on 28 metals, its plasma frequencies missed the measured ones by 13% in the median and were mostly too high, most of all in the magnets Fe and FeSn, at 1.7 and 2.6 times the measured."}, "notes": ["BoltzTraP2 interpolated the bands from 2378 irreducible k-points. The sums over the Fermi surface are at 300 K, without spin–orbit coupling. The plasma frequency is Drude's, unscreened. All electrons are taken to have one mean free path λ, which isn't calculated. Correlations that make electrons heavier are left out.", "In reality an actinide's 5f bands are much changed by spin–orbit coupling and by correlation, which are left out, so these figures are only a rough guide wherever those bands reach the Fermi level.", "These are the figures of the magnetic order that is given, and can change much with that order.", "The remaining notes are on the crystal's structure and ground state.", "A partly filled 5f shell has several states in r²SCAN, and a calculation can end in one that is up to 0.1 eV per atom above the lowest, with another gap and another ranking of the magnetic orders. In our tests, r²SCAN's volumes for metals with moments on uranium, plutonium or americium ran from 6% too small to 15% too large.", "The ground state's moments on neptunium are the spins alone, without the orbital moments that spin–orbit coupling brings. The real moments on neptunium, and their order, may be quite different, and in many such metals they vanish.", "DFT can miss strong correlation in the 5f bands of neptunium, so the real states at the Fermi level may be quite different.", "r²SCAN can give a metal moments that are too large, or that the real one lacks, and can choose the wrong order.", "r²SCAN's large moments on Mn made several metals' volumes over 5% too large in our tests."], "caution": "The crystal's structure or ground state is in some doubt; see the notes after the results.", "values": {"plasma_frequency_eV": 1.63, "rms_fermi_velocity_1e5_m_per_s": 2.6, "resistivity_times_mean_free_path_1e-16_ohm_m2": 51.7, "lowest_plasma_frequency_eV": 1.52, "highest_plasma_frequency_eV": 1.84, "resistivity_times_mean_free_path_along_best_axis_1e-16_ohm_m2": 41.6, "resistivity_times_mean_free_path_along_worst_axis_1e-16_ohm_m2": 58.9}, "structure": {"cell": {"a": 4.13, "c": 10.828}, "sites": [["Np", "2a", 0, 0, 0], ["Mn", "4d", 0, 0.5, 0.25], ["Ge", "4e", 0, 0, 0.3854]], "relaxed_in": "r²SCAN", "starting_structure": "a calculated one from the Materials Project"}, "ground_state": {"method": "r²SCAN", "program": "dft", "energy_above_hull_meV_per_atom": 0, "magnetic_order": "antiferromagnetic"}, "notes_on_the_results": {"notes": ["The plasma frequency is 1.52 eV in the ab plane and 1.84 along c, with a root mean square of 1.63. On their own k-mesh, these sums have 0.28 states per eV and atom at the Fermi level.", "The resistivity times λ is 58.9 × 10⁻¹⁶ Ω m² in the ab plane and 41.6 along c, with a harmonic mean of 51.7.", "The remaining notes are on the crystal's structure and ground state.", "In its magnetic order, a distortion strains the crystal by up to 1.6% and shifts atoms by up to 0.04 Å, which is averaged out in the structure that is given."]}, "run_times": {"this_property": ["r²SCAN single point with band energies, 11 runs (10 atoms, 480 k-points, spin-polarised): from 52 s (bands at 134 k-points) to 98 s (bands at 595 k-points) on 16 vCPUs (AMD EPYC), summing to 14 min.", "BoltzTraP2, band interpolation and Boltzmann transport, 4 runs (10 atoms, 10 bands): from 3 s (134 irreducible k-points) to 24 s (2,378 irreducible k-points) on 4 vCPUs (Intel Xeon), summing to 35 s.", "Together these used 3.8 vCPU-hours."]}}